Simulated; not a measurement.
{"formula": "Bi(N3)3", "space_group": "P-1", "property": "electric field gradients and quadrupole couplings", "method": {"name": "r²SCAN+rVV10", "program": "dft", "known_error": "In our tests on 74 crystals, 83 quadrupole couplings of various elements lay typically 10% from the measured ones, and within 25% four times in five, though small ones can be far off."}, "notes": ["The gradients are for atoms at rest. Vzz is the tensor's principal value of largest size. A coupling is the size of eQVzz/h, for the isotope's tabulated quadrupole moment Q (Stone, IAEA, INDC(NDS)-0833, 2021, and for Bi arXiv:2503.19488). A site's number counts its element's sites in the structure's order. The gradients are calculated with harder PAW data than usual, which can change the gradients at elements other than Bi by about a tenth.", "Spin–orbit coupling is left out, which can move the gradients at and beside Bi. In our tests it moved some heavy elements' by next to nothing, and Bi's in Bi₂Se₃ by over half.", "The remaining notes are on the crystal's structure and ground state.", "r²SCAN makes azides too stable beside N₂. So an azide can seem stable though the real one would release energy by giving off N₂.", "Without spin–orbit coupling, the gap in r²SCAN+rVV10 of a compound of Pb, Bi or Po can be far wider than the real one, as it is in PbTe and Bi₂Te₃.", "With spin–orbit coupling a gap in r²SCAN+rVV10 is usually too narrow, so it needn't be nearer the real one than the gap without."], "values": {"sites": {"Bi": {"Vzz_1e21_V_per_m2": -18.1, "asymmetry": 0.73, "Vzz_axis": "at 23° to its shortest bond (to N)", "isotope": "209Bi", "quadrupole_coupling_size_MHz": 184, "highest_NQR_line_MHz": 29.4}, "N1": {"Vzz_1e21_V_per_m2": 6.22, "asymmetry": 0.45, "isotope": "14N", "quadrupole_coupling_size_MHz": 3.08, "highest_NQR_line_MHz": 2.65}, "N2": {"Vzz_1e21_V_per_m2": 6.57, "asymmetry": 0.65, "isotope": "14N", "quadrupole_coupling_size_MHz": 3.25, "highest_NQR_line_MHz": 2.96}, "N3": {"Vzz_1e21_V_per_m2": -1.08, "asymmetry": 0.17, "isotope": "14N", "quadrupole_coupling_size_MHz": 0.534, "highest_NQR_line_MHz": 0.423}, "N4": {"Vzz_1e21_V_per_m2": 2.38, "asymmetry": 0.33, "isotope": "14N", "quadrupole_coupling_size_MHz": 1.18, "highest_NQR_line_MHz": 0.98}, "N5": {"Vzz_1e21_V_per_m2": -2.1, "asymmetry": 0.4, "isotope": "14N", "quadrupole_coupling_size_MHz": 1.04, "highest_NQR_line_MHz": 0.884}, "N6": {"Vzz_1e21_V_per_m2": -1.07, "asymmetry": 0.52, "isotope": "14N", "quadrupole_coupling_size_MHz": 0.527, "highest_NQR_line_MHz": 0.464}, "N7": {"Vzz_1e21_V_per_m2": -1.01, "asymmetry": 0.48, "isotope": "14N", "quadrupole_coupling_size_MHz": 0.498, "highest_NQR_line_MHz": 0.433}, "N8": {"Vzz_1e21_V_per_m2": 6.96, "asymmetry": 0.56, "isotope": "14N", "quadrupole_coupling_size_MHz": 3.44, "highest_NQR_line_MHz": 3.06}, "N9": {"Vzz_1e21_V_per_m2": 2.4, "asymmetry": 0.66, "isotope": "14N", "quadrupole_coupling_size_MHz": 1.19, "highest_NQR_line_MHz": 1.08}}}, "structure": {"cell": {"a": 6.397, "b": 6.746, "c": 6.794, "alpha": 79.99, "beta": 68.96, "gamma": 82.74}, "sites": [["Bi", "2i", 0.1884, 0.4156, 0.197], ["N", "2i", 0.1199, 0.6728, 0.4263], ["N", "2i", 0.1373, 0.3875, 0.8542], ["N", "2i", 0.192, 0.8359, 0.3539], ["N", "2i", 0.1857, 0.9131, 0.7898], ["N", "2i", 0.2655, 0.9895, 0.2849], ["N", "2i", 0.2759, 0.3389, 0.6922], ["N", "2i", 0.2883, 0.8006, 0.8706], ["N", "2i", 0.3942, 0.6772, 0.9571], ["N", "2i", 0.4006, 0.295, 0.535]], "relaxed_in": "r²SCAN+rVV10", "starting_structure": "a measured one from the Crystallography Open Database"}, "ground_state": {"method": "r²SCAN+rVV10", "program": "dft", "energy_above_hull_meV_per_atom": 567, "magnetic_order": "none"}, "notes_on_the_results": {"notes": ["By Löwdin's projections, Bi's p orbital along the axis of Vzz holds 0.58 electrons, and the two across it 0.53 each on average. These counts move charge from anions to cations, so they compare only between sites with like neighbours, and to about 0.03 electron. In our tests an imbalance of under 0.2 electron followed the gradient poorly.", "The remaining notes are on the crystal's structure and ground state.", "Its volume ends 5% smaller than in the measured structure from which it began. The calculation leaves out thermal and zero-point expansion."]}, "run_times": {"this_property": ["r²SCAN+rVV10 single point with electric field gradients (20 atoms, 150 k-points, 800 eV cutoff): 29 s on 16 vCPUs (AMD EPYC).", "r²SCAN+rVV10 single point (20 atoms, 150 k-points): 16 s on 16 vCPUs (AMD EPYC).", "Together these used 12 vCPU-minutes."]}}